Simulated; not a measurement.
{"formula": "MgSn2O3", "space_group": "Pnma", "property": "electronic permittivity and Born charges", "method": {"name": "HSE06 perturbation theory, with the ions held, on the structure from r²SCAN", "program": "dft", "known_error": "In our tests of HSE06 on 19 crystals without moments, the electronic permittivity was typically 2% from the measured one, and at worst 35% too low."}, "notes": ["Those differ slightly, which adds to the error of any difference between the runs, and can by itself fail a check.", "The indices and the reflectance, at normal incidence, hold well below the gap and above the vibrations, and the polarisability is by Clausius and Mossotti's relation. A single permittivity is a mean over directions, and the single index and the reflectance follow from the mean electronic permittivity. The principal indices are listed lowest first, and the birefringence is their spread.", "Tensors have x along a and y in the plane of a and b, and a Born tensor is that of the atom at its site's listed position, with a row for each direction of the field. An element's sites are numbered in the structure's order.", "The structure's stability wasn't tested in HSE06.", "The values leave out spin–orbit coupling.", "The remaining notes are on the crystal's structure and ground state.", "The gap in r²SCAN is typically 20 to 30% too narrow, by our tests."], "caution": "Some of these results are doubtful; see the notes after them.", "structure": {"cell": {"a": 6.298, "b": 3.62, "c": 16.485}, "sites": [["Mg", "4c", 0.2205, 0.25, 0.1681], ["Sn", "4c", 0.2677, 0.25, 0.5037], ["Sn", "4c", 0.3571, 0.25, 0.8326], ["O", "4c", 0.0409, 0.25, 0.2675], ["O", "4c", 0.088, 0.25, 0.0513], ["O", "4c", 0.1771, 0.25, 0.6346]], "relaxed_in": "r²SCAN", "starting_structure": "a calculated one from the Open Quantum Materials Database"}, "values": {"electronic_permittivity": 6.11, "refractive_index": 2.47, "principal_refractive_indices": [2.224, 2.53, 2.642], "birefringence": 0.418, "reflectance_below_the_gap": 0.18, "electronic_polarisability_Å3_per_formula_unit": 14.1, "electronic_permittivity_tensor": [[4.95, 0, 0], [0, 6.98, 0], [0, 0, 6.4]], "born_charges_e": [{"site": "Mg", "mean": 2.22, "tensor": [[2.06, 0, -0.05], [0, 1.86, 0], [-0.38, 0, 2.73]]}, {"site": "Sn1", "mean": 2.88, "tensor": [[3.32, 0, -0.29], [0, 3.05, 0], [0.14, 0, 2.28]]}, {"site": "Sn2", "mean": 2.8, "tensor": [[2.28, 0, -0.04], [0, 3.95, 0], [0.11, 0, 2.16]]}, {"site": "O1", "mean": -2.7, "tensor": [[-1.69, 0, -0.22], [0, -3.85, 0], [-0.71, 0, -2.55]]}, {"site": "O2", "mean": -2.74, "tensor": [[-3.4, 0, 0.09], [0, -3.34, 0], [0.27, 0, -1.49]]}, {"site": "O3", "mean": -2.46, "tensor": [[-2.56, 0, 0.43], [0, -1.67, 0], [0.5, 0, -3.13]]}]}, "ground_state": {"method": "r²SCAN", "program": "dft", "energy_above_hull_meV_per_atom": 101, "magnetic_order": "none"}, "notes_on_the_results": {"notes": ["The field's k-mesh was a little too coarse. So HSE06's response is corrected by two thirds of the change that r²SCAN shows from that mesh to a converged one, since HSE06's electronic permittivity changed by about that share in our tests. Uncorrected, the mean electronic permittivity is 5.95.", "Where the gap without exact exchange is narrow or closed, as it is here, HSE06's electronic permittivity can be far off."]}, "run_times": {"this_property": ["HSE06 single point (24 atoms, 16 k-points): 22 s on 16 vCPUs (AMD EPYC).", "HSE06 DFPT permittivity and Born charges with their ground state (24 atoms, 16 k-points): 13 min on 32 vCPUs (AMD EPYC).", "r²SCAN DFPT permittivity and Born charges with their ground state (24 atoms, 16 k-points): 2.0 min on 16 vCPUs (AMD EPYC).", "r²SCAN DFPT permittivity and Born charges with their ground state (24 atoms, 48 k-points, 108-point k-mesh for the density and further k-points of its own for the field's response): 3.6 min on 4 vCPUs (AMD EPYC 9R05).", "Together these used 7.9 vCPU-hours."]}}